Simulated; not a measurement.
{"material": "amorphous Si₆₃Al₃₇ oxynitride with 19% N", "family": "silicate glasses and oxynitrides", "design": {"base": "Al", "second": "Si", "second_percent": 63, "third": null, "third_percent": 0, "fourth": null, "fourth_percent": 0, "nitrogen": 19}, "nominal_atomic_percent": {"Al": 13.92, "N": 11.85, "O": 50.52, "Si": 23.71}, "method": "One cell of this glass, which learned potentials quenched from the melt and DFT then relaxed. One cell's values scatter about the glass's. Springs kept the hot anions from pairing. So fast a quench leaves more disorder than a real glass has, and the composition may really crystallise or unmix. VASP then calculated the cells in r²SCAN+rVV10 at one k-point, without spin. A cell counts as relaxed if no force is over 0.15 eV/Å. A learned potential proposes how the ions follow a strain or a field, and directions in which it slides are pinned. That can leave one cell's modulus a fifth too high. The moduli are Voigt's averages, an upper bound. Neighbours are counted within 1.32 times the cation's usual distance to its three nearest anions, and their means are over the cations. The mean bond length averages each kind of bond's median. The formation energy is from the elements' crystals and molecules, whose runs had their own cutoff and k-meshes, with no correction. The electrons' responses are plain r²SCAN's. The spectrum is of independent electrons on a finer mesh, with the empty bands raised by HSE06's shift. Tauc's line is fitted where α is 30,000 to 200,000 per cm, and no gap is given where it ends well below the cells' lowest transitions. The index is at 633 nm, from ε∞ in a finite field, with that spectrum's dispersion.", "check_against_measurements": {"summary": "Against measurements on dense films and bulk glasses of oxides and oxynitrides, this method's mean error, and its root-mean-square error in a change, were: density 1% low and 5% (45 cases); Young's modulus 18% low and 21% (29 cases); index 1% high and 3% (34 cases); dielectric constant κ 3% low and 37% (76 cases); Tauc gap 13% low and 23% (31 cases, and 1 with no value). Over amorphous materials of all sorts, they were 1% high and 2% for 50 bond lengths, and 1% high and 13% for 53 coordination numbers. No formation energy or thermal conductivity was compared.", "properties": {"density": {"bar": "met", "least_change_taken_as_resolved": "12%"}, "Young's modulus": {"bar": "missed, with an error in a change of 21% (23% among films), against a bar of 11% and 64% for predicting no change", "least_change_taken_as_resolved": "26%"}, "refractive index": {"bar": "missed, with an error in a change of 4.1% among films, against a bar of 3.5% and 19% for predicting no change", "least_change_taken_as_resolved": "7%"}, "dielectric constant κ": {"bar": "missed, with an error in a change of 37% (45% among films), against a bar of 15% and 90% for predicting no change", "least_change_taken_as_resolved": "45%"}, "Tauc gap": {"bar": "missed, with an error in a change of 23%, against a bar of 9% and 39% for predicting no change", "least_change_taken_as_resolved": "26%"}, "mean bond length": {"bar": "missed, with an error in a change of 2.7% among films, against a bar of 2% and 22% for predicting no change", "least_change_taken_as_resolved": "4%"}, "mean coordination number": {"bar": "missed, with an error in a change of 13% (15% among films), against a bar of 10% and 69% for predicting no change", "least_change_taken_as_resolved": "17%"}}}, "atoms_in_the_cell": {"Al": 14, "N": 12, "O": 51, "Si": 24}, "density_g_per_cm3": 2.71, "youngs_modulus_gpa": 125.864, "mean_coordination": 4.0, "mean_bond_length_angstrom": 1.703, "formation_energy_ev_per_atom": -2.599, "static_dielectric_constant": 6.446, "refractive_index": 1.652, "tauc_gap_ev": 5.779, "bulk_modulus_gpa": 85.792, "shear_modulus_gpa": 50.125, "electronic_dielectric_constant": 2.686, "hse06_gap_between_levels_at_gamma_ev": 4.76, "failures": [], "structure_from_the_learned_potential": {"cubic_cell_side_angstrom": 10.784, "positions_angstrom": {"Al": [[3.147, 2.985, 5.949], [0.868, 10.026, 5.838], [4.839, 5.343, 5.149], [6.823, 2.59, 8.878], [7.282, 1.207, 6.073], [7.237, 5.984, 10.323], [1.921, 8.783, 3.053], [1.895, 1.925, 8.852], [10.628, 2.021, 2.194], [2.195, 0.299, 0.737], [9.396, 8.763, 4.117], [0.442, 3.943, 7.345], [6.713, 10.089, 3.539], [9.517, 1.32, 8.709]], "N": [[10.395, 8.73, 5.629], [6.492, 6.609, 8.723], [8.835, 2.15, 2.676], [8.319, 4.806, 4.177], [1.643, 0.396, 9.8], [6.469, 0.791, 2.531], [9.56, 8.701, 0.6], [3.974, 0.625, 0.746], [3.349, 7.605, 2.912], [10.267, 3.5, 5.835], [9.068, 6.222, 10.075], [0.31, 2.137, 7.887]], "O": [[5.238, 2.134, 9.501], [3.542, 6.289, 5.834], [7.285, 2.399, 4.874], [5.727, 6.405, 3.912], [4.46, 5.242, 1.99], [5.849, 8.819, 2.799], [0.912, 6.79, 10.31], [4.013, 10.665, 8.733], [8.849, 1.289, 6.918], [2.669, 6.366, 8.443], [10.277, 0.33, 1.573], [2.023, 10.148, 4.241], [4.457, 0.121, 6.29], [3.349, 2.064, 7.506], [4.808, 2.772, 1.28], [6.731, 10.36, 5.33], [3.432, 6.773, 0.216], [4.653, 4.871, 7.615], [2.177, 4.284, 6.85], [6.543, 3.815, 2.712], [7.956, 0.069, 0.573], [6.303, 4.574, 0.089], [0.248, 5.264, 3.977], [6.486, 5.756, 6.012], [4.734, 8.598, 5.072], [6.199, 1.428, 7.474], [8.079, 7.575, 4.317], [1.816, 10.04, 7.283], [10.636, 7.448, 8.093], [10.052, 6.281, 1.864], [4.419, 3.712, 5.073], [2.611, 8.684, 9.5], [0.194, 3.666, 1.831], [9.676, 6.096, 6.1], [2.195, 2.008, 4.909], [1.618, 1.307, 2.364], [5.886, 8.944, 7.44], [0.048, 8.717, 2.988], [7.493, 6.85, 1.105], [2.787, 2.824, 10.112], [7.071, 4.054, 8.008], [7.448, 8.955, 9.584], [8.466, 10.1, 3.21], [8.266, 8.053, 7.175], [0.021, 0.71, 5.355], [1.576, 9.52, 1.4], [9.565, 10.473, 9.251], [1.833, 5.649, 1.98], [0.16, 4.895, 8.675], [4.016, 0.9, 3.397], [8.316, 2.175, 9.542]], "Si": [[4.919, 1.129, 2.063], [10.3, 1.882, 6.302], [3.259, 6.309, 1.752], [9.078, 7.017, 0.79], [9.782, 7.63, 6.741], [5.406, 9.63, 6.09], [4.873, 7.886, 3.613], [6.229, 5.342, 7.667], [9.837, 4.895, 5.007], [0.344, 5.169, 2.35], [7.346, 6.176, 4.549], [4.587, 0.978, 7.713], [7.059, 8.127, 8.249], [4.112, 2.084, 10.637], [2.436, 10.092, 8.777], [2.4, 7.151, 9.821], [8.629, 9.774, 10.34], [5.622, 4.239, 1.486], [3.219, 5.552, 7.218], [10.513, 6.304, 9.268], [8.146, 0.686, 2.065], [10.668, 9.532, 1.531], [7.784, 3.218, 3.584], [2.439, 0.948, 3.767]]}}, "structure_relaxed_by_dft": {"cubic_cell_side_angstrom": 10.765, "positions_angstrom": {"Al": [[3.143, 2.98, 5.939], [0.864, 10.012, 5.825], [4.821, 5.342, 5.123], [6.821, 2.581, 8.863], [7.271, 1.202, 6.064], [7.212, 5.979, 10.309], [1.908, 8.747, 3.058], [1.889, 1.951, 8.847], [10.631, 2.015, 2.213], [2.2, 0.292, 0.735], [9.378, 8.75, 4.119], [0.429, 3.94, 7.318], [6.705, 10.081, 3.534], [9.516, 1.313, 8.684]], "N": [[10.382, 8.712, 5.63], [6.464, 6.592, 8.711], [8.843, 2.157, 2.685], [8.31, 4.804, 4.171], [1.621, 0.419, 9.792], [6.481, 0.805, 2.528], [9.541, 8.683, 0.596], [3.974, 0.627, 0.745], [3.346, 7.587, 2.905], [10.24, 3.488, 5.807], [9.036, 6.212, 10.063], [0.312, 2.125, 7.855]], "O": [[5.236, 2.129, 9.482], [3.52, 6.286, 5.807], [7.274, 2.398, 4.876], [5.717, 6.399, 3.892], [4.449, 5.228, 1.982], [5.839, 8.819, 2.782], [0.908, 6.757, 10.304], [3.995, 10.647, 8.727], [8.838, 1.266, 6.901], [2.657, 6.368, 8.417], [10.24, 0.327, 1.6], [2.023, 10.112, 4.244], [4.433, 0.13, 6.277], [3.342, 2.074, 7.501], [4.819, 2.764, 1.283], [6.716, 10.35, 5.327], [3.44, 6.763, 0.2], [4.634, 4.862, 7.591], [2.163, 4.277, 6.829], [6.541, 3.822, 2.712], [7.944, 0.07, 0.573], [6.297, 4.556, 0.079], [0.264, 5.261, 3.969], [6.461, 5.758, 5.996], [4.729, 8.58, 5.062], [6.193, 1.413, 7.467], [8.062, 7.57, 4.319], [1.805, 10.042, 7.269], [10.618, 7.437, 8.098], [10.019, 6.254, 1.863], [4.41, 3.707, 5.052], [2.574, 8.68, 9.493], [0.225, 3.649, 1.819], [9.686, 6.081, 6.105], [2.198, 1.999, 4.902], [1.623, 1.288, 2.367], [5.868, 8.935, 7.432], [0.041, 8.688, 2.986], [7.461, 6.839, 1.114], [2.794, 2.844, 10.099], [7.052, 4.03, 7.962], [7.426, 8.943, 9.568], [8.46, 10.087, 3.226], [8.243, 8.018, 7.164], [0.018, 0.708, 5.312], [1.574, 9.501, 1.406], [9.555, 10.447, 9.226], [1.826, 5.661, 1.955], [0.142, 4.868, 8.664], [4.022, 0.861, 3.392], [8.322, 2.177, 9.524]], "Si": [[4.932, 1.116, 2.06], [10.282, 1.877, 6.273], [3.261, 6.303, 1.738], [9.049, 7.002, 0.796], [9.769, 7.617, 6.74], [5.388, 9.621, 6.081], [4.868, 7.879, 3.595], [6.213, 5.329, 7.649], [9.826, 4.893, 4.995], [0.35, 5.157, 2.341], [7.332, 6.167, 4.534], [4.578, 0.98, 7.709], [7.033, 8.107, 8.238], [4.111, 2.088, 10.626], [2.408, 10.089, 8.769], [2.388, 7.141, 9.803], [8.614, 9.755, 10.319], [5.62, 4.233, 1.486], [3.2, 5.546, 7.196], [10.486, 6.281, 9.263], [8.166, 0.69, 2.066], [10.647, 9.509, 1.532], [7.779, 3.211, 3.583], [2.447, 0.928, 3.771]]}}, "run_times": ["melt and quench on the learned potential PET-MAD-S 1.6 (with VASP's single points, to correct its pressure), 6 runs (101 atoms): 2,786 to 7,246 s each on 4 vCPUs (AMD EPYC, Intel Xeon).", "r²SCAN+rVV10 relaxation in VASP, 6 runs (101 atoms): 277 to 835 s each on 16 vCPUs (AMD EPYC, Intel Xeon).", "r²SCAN response to a field in VASP, 4 runs (101 atoms): 467 to 1,334 s each on 16 vCPUs (AMD EPYC, Intel Xeon).", "r²SCAN+rVV10 force constants in VASP, 4 runs (101 atoms): 384 to 692 s each on 16 vCPUs (AMD EPYC, Intel Xeon).", "r²SCAN+rVV10 elastic constants in VASP, 6 runs (101 atoms): 530 to 1,155 s each on 16 vCPUs (AMD EPYC, Intel Xeon).", "HSE06 levels in VASP, 4 runs (101 atoms): 84 to 201 s each on 16 vCPUs (AMD EPYC, Intel Xeon).", "r²SCAN optical spectrum in VASP, 4 runs (101 atoms): 309 to 611 s each on 16 vCPUs (AMD EPYC, Intel Xeon)."]}